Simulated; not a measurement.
{"formula": "FeCo3", "space_group": "Imma", "property": "optical response and colour of a metal", "method": {"name": "r²SCAN", "program": "dft", "known_error": "In our tests on 21 metals, its reflectance near 633 nm missed the measured one by 4 percentage points in the median, but by 19 to 28 in copper, TiN and AuAl₂, and in an earlier test by 38 in VN."}, "notes": ["The spectrum is that of independent particles, without local fields or spin–orbit coupling. The free electrons' damping isn't calculated, but taken as 0.1 eV. The transitions between bands are smeared by 0.1 eV, and their lifetimes, which would smooth peaks and dips, are left out.", "A reflectance is a flat surface's at normal incidence, and the colour is that of its mirror reflection in daylight. They and ε are means over polarisations. The film is free-standing and has that mean ε, and the sunlight is AM1.5G. The sphere is far smaller than the wavelength, and a value for a range is a mean over photon energy. The dip is the lowest clear local minimum from 390 to 750 nm, and its place is only rough.", "These are the figures of the magnetic order that is given, and can change much with that order. The plasma energy and colour can be far off if the moments are false.", "The lowest plasmon is taken as the first energy at which ε₁ rises through zero with an ε₂ under 2, or under 5 if that zero is sharp. The strongest peak of energy loss can lie far higher. Over 8 eV ε₁ often grazes zero, so the plasmon can be many eV wide, and another zero could have counted. Its energy hasn't been tested against measurement.", "The remaining notes are on the crystal's structure and ground state.", "r²SCAN puts the magnetic metals Cr, Fe and Co too low in energy beside many of their compounds, so one that has been made can seem unstable, most of all where that element is among its competing phases.", "r²SCAN can give a metal moments that are too large, or that the real one lacks, and can choose the wrong order."], "structure": {"cell": {"a": 2.815, "b": 3.988, "c": 15.935}, "sites": [["Fe", "4e", 0, 0.25, 0.0629], ["Co", "4e", 0, 0.25, 0.3138], ["Co", "4e", 0, 0.25, 0.5628], ["Co", "4e", 0, 0.25, 0.8106]], "relaxed_in": "r²SCAN", "starting_structure": "a calculated one from the Alexandria database"}, "values": {"unscreened_plasma_energy_of_free_electrons_eV": 7.35, "least_unscreened_plasma_energy_over_polarisations_eV": 6.91, "polarisation_of_plasmon_and_onset": "none, as they are those of the mean ε", "lowest_plasmon_eV": 15.92, "interband_onset_eV": null, "reflectance_percent": {"450 nm": 52, "550 nm": 52, "633 nm": 50, "650 nm": 51}, "permittivity_at_633_nm": {"ε1": -0.64, "ε2": 15}, "dip_in_reflectance": {"wavelength_nm": 630, "reflectance_percent": 50}, "interband_ε2": {"0.5 eV": 54, "0.75 eV": 30, "1 eV": 16, "1.25 eV": 12, "1.5 eV": 11, "2 eV": 15, "3 eV": 19, "5 eV": 4.5}, "plasmonic_quality_−ε1/ε2_at_633_nm": 0.04, "colour_CIELAB": {"L*": 77, "a*": -1, "b*": -1, "C*": 1}, "sunlight_absorbed_by_an_opaque_piece_percent": 33, "daylight_through_a_10_nm_film_percent": 25, "width_of_hyperbolic_range_eV": 0.0, "absorption_of_a_small_sphere_in_water_um2_per_um3": {"400 to 700 nm": 15, "700 to 1350 nm": 5.7}, "mean_interband_ε2_from_800_to_2500_nm": 22}, "ground_state": {"method": "r²SCAN", "program": "dft", "energy_above_hull_meV_per_atom": 3, "magnetic_order": "ferromagnetic"}, "notes_on_the_results": {"notes": ["The free electrons' plasma energy is 7.35 eV (7.5 along a, 7.6 along b and 6.9 along c). The mean ε₁ first rises through zero at 2.04 eV, but with an ε₂ of 16 that is too damped to count as a plasmon. The lowest zero that is sharp, or has little loss, is the plasmon at 15.92 eV. By axis, the lowest plasmons are: none under 8 eV (a zero at 1.97 eV is too damped) along a, 6.76 eV (a zero at 1.91 eV is too damped) along b and none under 8 eV (a zero at 2.20 eV is too damped) along c.", "Up to 8 eV, the mean ε₂ of the transitions between bands has local peaks of 19 at 3.1 eV and 7.3 at 7.3 eV. It is already over 1 at 0.3 eV, the lowest energy that is looked at, so no onset is given. A clear window, in which it stays under 1 just above the plasmon, is looked for only where the plasmon lies under 5 eV.", "At 633 nm, by axis, ε is −0.11 + 16i along a, 0.50 + 16i along b and −2.3 + 15i along c. Depending on the polarisation, it reflects 50% along a, 49% along b and 52% along c, a contrast of 3 points.", "The absorption of a small sphere of it in water has no strong, clear peak between 0.5 and 5 eV, but rises to 110 μm² per μm³ by 5 eV. The sphere's plasmon needs ε₁ near −3.5 and a small ε₂.", "From 1.92 eV to 2.74 eV, ε₁ is negative for one polarisation and positive for another, and that is the widest of several such stretches. But to count as hyperbolic it has to be larger in size than ε₂ in both, and no such range is 0.05 eV wide. Within that stretch it comes nearest at 2.51 eV, where ε is −1.6 + 17i along a, −0.09 + 19i along b and 0.96 + 18i along c."]}, "run_times": {"this_property": ["r²SCAN single point with independent-particle optics (8 atoms, 1,200 k-points, 70 empty bands, spin-polarised): 82 min on 16 vCPUs (AMD EPYC)."]}}